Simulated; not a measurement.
{"formula": "Hg4CdTeSe4", "space_group": "I-4m2", "property": "a calculation that gave no result", "of": {"calculation": "the study of a defect", "settings": {"put": "vacancy", "on": "Te", "light": true}}, "method": {"name": "the study of a defect, for the crystal as relaxed in r²SCAN+rVV10", "program": "dft"}, "caution": "The crystal's structure or ground state is in some doubt; see the notes after the results.", "structure": {"cell": {"a": 4.404, "c": 30.912}, "sites": [["Hg", "4e", 0, 0, 0.1942], ["Hg", "4e", 0, 0, 0.4037], ["Cd", "2a", 0, 0, 0], ["Te", "2c", 0, 0.5, 0.25], ["Se", "4f", 0, 0.5, 0.0476], ["Se", "4f", 0, 0.5, 0.6452]], "relaxed_in": "r²SCAN+rVV10", "starting_structure": "a calculated one, made by putting other elements into a structure from the Materials Project or the Crystallography Open Database and relaxing it with the learned potential PET-OMat"}, "ground_state": {"method": "r²SCAN+rVV10", "program": "dft", "energy_above_hull_meV_per_atom": 23, "magnetic_order": "none"}, "notes_on_the_results": {"notes": ["The crystal has no gap in HSE06, so its defects have no levels.", "The remaining notes are on the crystal's structure and ground state.", "The ground state's bands, in r²SCAN+rVV10, touch or overlap only slightly, and that functional can close a real gap."]}, "run_times": {"this_calculation": ["r²SCAN single point, 2 runs (10 atoms): 15 s (49 k-points) and 42 s (288 k-points) on 4 vCPUs (AMD EPYC).", "r²SCAN single point with band energies, 2 runs (10 atoms, 243 k-points): 33 s (bands at 245 k-points) and 35 s (bands at 91 k-points) on 16 vCPUs (AMD EPYC).", "r²SCAN single point with band energies (10 atoms, 243 k-points, bands at 3 k-points): 24 s on 4 vCPUs (AMD EPYC).", "HSE06 single point with band energies (10 atoms, 49 k-points, bands at 1 k-point): 88 s on 16 vCPUs (AMD EPYC).", "Together these used 47 vCPU-minutes."]}}